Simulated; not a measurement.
{"formula": "KMgP3O9", "space_group": "P-6c2", "property": "large polarons", "method": {"name": "r²SCAN, by Fröhlich's model and Feynman's solution of it, from the band masses, the Born charges and the vibrations at Γ", "program": "dft", "known_error": "In our tests on six simple semiconductors and halides, the electrons' coupling lay within 20% of the value that follows from measurements in five (listed by Devreese, arXiv:cond-mat/0004497) and was half of it in CuCl (whose measured phonon we took from memory), and holes, edges of d or f bands and compounds of Pb, Bi or Po weren't tested."}, "notes": ["Masses are in electron masses, at the polar phonons' energy from each band edge, and α is the Fröhlich coupling. The model leaves out short-range forces, which can trap a carrier whatever its α.", "The remaining notes are on the crystal's structure and ground state.", "A real form can lie above another if it is made at high pressure or temperature. DFT can also misrank two forms, as r²SCAN puts rutile above anatase, and hcp Co above bcc.", "The gap in r²SCAN is typically 20 to 30% too narrow, by our tests."], "caution": "Some of these results are doubtful; see the notes after them.", "structure": {"cell": {"a": 6.623, "c": 9.822}, "sites": [["K", "2a", 0, 0, 0], ["Mg", "2c", "1/3", "2/3", 0], ["P", "6k", 0.4416, 0.049, 0.25], ["O", "6k", 0.4275, 0.2839, 0.25], ["O", "12l", 0.0741, 0.4115, 0.12]], "relaxed_in": "r²SCAN", "starting_structure": "a measured one from the Crystallography Open Database"}, "values": {"electron_frohlich_coupling": 2.63, "electron_polaron_binding_meV": 178, "electron_polaron_mass_m_e": 0.9, "hole_frohlich_coupling": null, "hole_polaron_binding_meV": null, "hole_polaron_mass_m_e": null, "mean_longitudinal_polar_phonon_meV": 65}, "ground_state": {"method": "r²SCAN", "program": "dft", "energy_above_hull_meV_per_atom": 6, "magnetic_order": "none"}, "notes_on_the_results": {"notes": ["ε∞ is 2.34 and ε₀ is 5.17, and 1/ε∞ − 1/ε₀, as a mean over directions, is 0.233. The longitudinal polar modes that screen most lie between 18 and 161 meV. One mean stands for them only roughly.", "Electrons, at Γ: the conductivity mass is 0.53, and α uses ⟨√m⟩² = 0.53. Summed over the polar modes, α is 2.63, and with a mean phonon of 65 meV the length √(ħ/2mω) is 10.5 Å. The polaron is bound by 178 meV, and its mass is 0.90.", "Holes, at M: the conductivity mass is 3.0, and α uses ⟨√m⟩² = 4.5. Summed over the polar modes, α is 7.54, and with a mean phonon of 67 meV the length √(ħ/2mω) is 3.6 Å. The polaron is bound by 598 meV, and its mass is 670. With the band's anisotropy, the coupling is taken to add to the polaron's mass as α = 11.42 would in a round band. By direction and band, the masses run from about 1.6 to 37 or more, so one mass stands for them only roughly. The polaron's binding and mass are unsure, since so strongly coupled a carrier may well trap itself and hop, which a large polaron's model doesn't describe. None of these numbers for the holes counts as a value, since in r²SCAN another valley at K, or a flat stretch of the band, lies within 0.05 eV of their edge, and the model leaves that out.", "The remaining notes are on the crystal's structure and ground state.", "The crystal lies 6 meV per atom above another structure of this formula, one from our own calculations in space group R3."]}, "run_times": {"this_property": ["r²SCAN DFPT Γ-point phonons, permittivity and Born charges with their ground state (28 atoms, 48 k-points, further k-points of its own for the field's response): 70 s on 16 vCPUs (AMD EPYC).", "r²SCAN single point with band energies, 2 runs (28 atoms, 48 k-points): 20 s (bands at 42 k-points) and 26 s (bands at 49 k-points) on 16 vCPUs (Intel Xeon).", "r²SCAN single point with band energies, 2 runs (28 atoms, 48 k-points, bands at 3 k-points): 24 to 28 s each on 4 vCPUs (Intel Xeon).", "Together these used 34 vCPU-minutes."]}}